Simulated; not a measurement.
{"formula": "LaBi2TaO7", "space_group": "Imma", "property": "elastic stiffness", "method": {"name": "r²SCAN, from the stresses under strains of about 1% with the atoms relaxed, at 0 K", "program": "dft", "known_error": "In our tests of r²SCAN on semiconductors and insulators without moments, the bulk modulus was typically 6% from the measured one (167 crystals), and the shear modulus 4%, mostly too high (57)."}, "notes": ["The constants are the independent ones, in Voigt's notation, with x along a and y in the plane of a and b.", "The first three moduli are a polycrystal's, as Hill's means of Reuss's and Voigt's bounds, and they give the sound speeds and the Debye temperature. The hydrostatic bulk modulus is a single crystal's, in the limit of zero pressure. The minimum conductivity is Cahill's estimate of what vibrations alone would carry in the same solid fully disordered, at high temperature, and isn't the crystal's.", "An elastically stable crystal can still have unstable vibrations.", "The values leave out spin–orbit coupling.", "The remaining notes are on the crystal's structure and ground state.", "With spin–orbit coupling a gap in r²SCAN is usually too narrow, so it needn't be nearer the real one than the gap without."], "structure": {"cell": {"a": 7.674, "b": 7.787, "c": 11.022}, "sites": [["La", "4c", 0.25, 0.25, 0.25], ["Bi", "4a", 0, 0, 0], ["Bi", "4d", 0.25, 0.25, 0.75], ["Ta", "4b", 0, 0, 0.5], ["O", "4e", 0, 0.25, 0.1284], ["O", "4e", 0, 0.25, 0.4725], ["O", "4e", 0, 0.25, 0.869], ["O", "16j", 0.1905, 0.0115, 0.6233]], "relaxed_in": "r²SCAN", "starting_structure": "a calculated one from the Materials Project"}, "values": {"bulk_modulus_GPa": 146, "shear_modulus_GPa": 68.7, "young_modulus_GPa": 178, "poisson_ratio": 0.3, "elastically_stable": true, "elastic_constants_GPa": {"C11": 180, "C12": 97.9, "C13": 84.3, "C22": 348, "C23": 128, "C33": 229, "C44": 92.9, "C55": 46.8, "C66": 68.9}, "density_g_per_cm3": 8.57, "hydrostatic_bulk_modulus_GPa": 138, "bulk_modulus_bounds_GPa": [138, 153], "shear_modulus_bounds_GPa": [65.9, 71.6], "universal_anisotropy_index": 0.53, "bulk_over_shear_modulus": 2.12, "young_moduli_along_x_y_z_GPa": [140, 260, 167], "linear_compressibilities_along_x_y_z_per_TPa": [3.94, 0.87, 2.42], "longitudinal_sound_speed_km_per_s": 5.26, "transverse_sound_speed_km_per_s": 2.83, "mean_sound_speed_km_per_s": 3.16, "debye_temperature_K": 382, "minimum_lattice_thermal_conductivity_W_per_m_K": 1.0}, "ground_state": {"method": "r²SCAN", "program": "dft", "energy_above_hull_meV_per_atom": 80, "magnetic_order": "none"}, "notes_on_the_results": {"notes": ["The remaining notes are on the crystal's structure and ground state.", "Without spin–orbit coupling, a wide gap in r²SCAN of an oxide of Bi is typically within about 10% of the measured edge of absorption."]}, "run_times": {"this_property": ["r²SCAN relaxation in a fixed cell for the elastic constants, 7 runs (22 atoms, 72 k-points): from 10 s (2 steps) to 20 s (4 steps) on 16 vCPUs (AMD EPYC), summing to 1.9 min."]}}